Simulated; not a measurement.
{"formula": "Zn2HfO4", "space_group": "C2/m", "property": "electronic permittivity and Born charges", "method": {"name": "HSE06 perturbation theory, with the ions held, on the structure from r²SCAN", "program": "dft", "known_error": "In our tests of HSE06 on 19 crystals without moments, the electronic permittivity was typically 2% from the measured one, and at worst 35% too low."}, "notes": ["The indices and the reflectance, at normal incidence, hold well below the gap and above the vibrations, and the polarisability is by Clausius and Mossotti's relation. A single permittivity is a mean over directions, and the single index and the reflectance follow from the mean electronic permittivity. The principal indices are listed lowest first, and the birefringence is their spread.", "Tensors have x along a and y in the plane of a and b, and a Born tensor is that of the atom at its site's listed position, with a row for each direction of the field. An element's sites are numbered in the structure's order.", "The structure's stability wasn't tested in HSE06.", "The values leave out spin–orbit coupling.", "The remaining notes are on the crystal's structure and ground state.", "The gap in r²SCAN is typically 20 to 30% too narrow, by our tests."], "values": {"electronic_permittivity": 3.62, "refractive_index": 1.9, "principal_refractive_indices": [1.861, 1.902, 1.944], "birefringence": 0.082, "reflectance_below_the_gap": 0.097, "electronic_polarisability_Å3_per_formula_unit": 9.91, "electronic_permittivity_tensor": [[3.49, 0, -0.05], [0, 3.78, 0], [-0.05, 0, 3.59]], "born_charges_e": [{"site": "Zn", "mean": 2.14, "tensor": [[2.33, 0, -0.32], [0, 2.04, 0], [-0.18, 0, 2.04]]}, {"site": "Hf", "mean": 5.07, "tensor": [[3.97, 0, 0.7], [0, 6.08, 0], [0.37, 0, 5.15]]}, {"site": "O1", "mean": -2.28, "tensor": [[-2.13, 0, -0.66], [0, -2.05, 0], [-0.8, 0, -2.65]]}, {"site": "O2", "mean": -2.39, "tensor": [[-2.18, 0, 0.63], [0, -3.04, 0], [0.79, 0, -1.96]]}]}, "structure": {"cell": {"a": 11.036, "b": 3.248, "c": 5.208, "beta": 107.43}, "sites": [["Zn", "4i", 0.3345, 0, 0.4068], ["Hf", "2a", 0, 0, 0], ["O", "4i", 0.1448, 0, 0.3671], ["O", "4i", 0.4151, 0, 0.1344]], "relaxed_in": "r²SCAN", "starting_structure": "a calculated one from the Alexandria database"}, "ground_state": {"method": "r²SCAN", "program": "dft", "energy_above_hull_meV_per_atom": 68, "magnetic_order": "none"}, "run_times": {"this_property": ["HSE06 single point (7 atoms, 36 k-points): 7 s on 16 vCPUs (AMD EPYC).", "HSE06 DFPT permittivity and Born charges with their ground state (7 atoms, 36 k-points, further k-points of its own for the field's response): 36 s on 16 vCPUs (Intel Xeon).", "Together these used 11 vCPU-minutes."]}}